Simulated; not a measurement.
{"property": "core-level binding energies and their shifts (XPS)", "surface": "bare Cu(111)", "species": "InCp ((cyclopentadienyl)indium), adsorbed whole. Its In is bonded to 3 Cu of the surface, in a hollow with no atom of the next layer beneath it.", "structure_from": "r²SCAN+rVV10 in our DFT code relaxed it, after a search with a learned potential. It's the lowest structure found in which the adsorbate stays whole, and its reactions, which may lead lower, weren't searched for. In that functional it lies at -1.55 eV from the clean slab and the free adsorbate.", "series": ["Core levels after adsorption of compounds of In on bare Cu(111), changing the ligands", "Core levels after adsorption of InCp on the metals, nitrides and oxides that meet in selective deposition, changing the surface"], "slab": "The slab was cut from the bulk crystal, with 4 atomic layers. The lowest 2 are held at the bulk's places. Here its cell has 64 Cu, In, 5 C and 5 H in all, on 0.88 nm², which makes 1.14 of the added species per nm².", "definition": "A binding energy is the energy that takes one electron out of that atom's core shell, with the other electrons relaxed and the nuclei held, as in the main line of an X-ray photoelectron spectrum (XPS). It counts from the Fermi level. For a shift from a gas, the clean face's work function is added. A shift is this line less the other, so that a positive one is a higher binding energy. Its initial-state part is the change in the depth of the shell's Kohn–Sham level without a hole, and its final-state part is the rest, which is negative where the hole is better screened. Satellites, multiplets and vibrations are left out.", "method": "Plane-wave PAW DFT in VASP 6.6.1, in r²SCAN, RPBE and PBEsol, all on that one structure, with a cutoff of 450 eV, real-space projectors, Gaussian smearing of 0.15 eV, a shifted 4×4 mesh, and the Coulomb kernel cut off across the vacuum. The PAW files are Cu, In_d, C and H. Each energy is the difference of two self-consistent total energies, with and without the hole (ΔSCF). The hole is spherical and has no spin, and the rest of the core is frozen. The runs have no spin. The electron goes to the Fermi level. Our own classical correction, for a charge and its mirror image with the calculated dipole, takes out the repulsion of the hole's periodic images. Charges are Bader's, from critic2, and count the hole's own. They're only a rough guide to a shift, since a hole makes its atom's basin swell, and the border between two atoms of one element moves easily. So a species' gain of Bader electrons overstates what the hole draws from the slab, most of all where its atom is bonded to the surface. A bond here is a distance within about 0.4 Å of the sum of two covalent radii.", "scale": "The calculation gives only differences, so each functional is made to match one measured line of each element, which no shift depends on: In 3d5/2 at 443.9 eV from the Fermi level in indium (as given by the X-Ray Data Booklet); C 1s at 290.84 eV in CH4 gas (as given by Wang and Chong, 2025); Cu 2p3/2 at 932.7 eV from the Fermi level in copper (as given by the X-Ray Data Booklet).", "known_errors": "Our lab check was on faces of metals, clean and with atoms or small molecules. r²SCAN missed 19 measured shifts of the substrate's own top atoms by 0.07 eV on average, or 20% of their mean size (RPBE by 0.06 eV and PBEsol by 0.06 eV), and by 0.1 at most, and had the right sign in 15 of the 15 of 0.2 eV or more. It missed 34 binding energies by 0.20 eV on average, or 0.05% (RPBE by 0.26 eV and PBEsol by 0.27 eV), and by 0.7 at most. In a change of those from one species or surface to another it missed by 0.29 eV, or 23% of the changes' mean size. That met our own marks. It had no case like this one, with such a species on this sort of substrate, so these values' errors may be larger. The scale of In is set in a metallic crystal, and carries over to other materials less well. On such scales r²SCAN's binding energies of gases were off from measurements by -0.1 to +0.1 eV for Sn, -1.2 to -0.3 eV for Ti, -1.1 to -0.3 eV for Cr, +0.3 to +0.4 eV for Fe and +0.2 to +0.9 eV for Co (at most 0.3%), and no other element was tested. A distance between such a line and another element's has that error too, and shifts between like compounds should be surer. On the molecules by which we chose the PAW files, r²SCAN's shifts differed on average from those of all-electron PySCF, whose whole core relaxes, by 0.04 eV for In (2%; 3 molecules; 0.08 eV in the final-state part alone), 0.05 eV for C (1%; 10 molecules; 0.03 eV in the final-state part alone) and 0.09 eV for Cu (16%; 3 molecules; 0.10 eV in the final-state part alone). In tests on Al, Cu or Ru, a line moved by 0.02 eV on average and 0.07 at most with the holes twice as far apart, at the same coverage (6 holes, in PBEsol); by 0.01 eV on average and 0.02 at most with a finer k-mesh (6 holes, in PBEsol); by 0.04 eV on average and 0.14 at most with a cutoff of 600 eV and exact projectors (6 holes, in r²SCAN). At the top of a tall species the holes' distance moved one by 0.11 eV. No thicker slab of a metal was tested. No shift of a surface species from a free molecule was checked against measurements, and such a one also has the error of the face's vacuum level. The lines are for this coverage, and include the field of the species in the other cells. In three PBEsol tests outside metals, a quarter of the coverage moved a line by 0.14 to 0.37 eV, or 14 to 27% of the species' change to the vacuum level. A line also depends on its structure: bonds 0.02 Å shorter moved one molecule's Hf 4f by 0.22 eV.", "substrate": {"about": "Its own lines are of a hole in a supercell of 64 atoms of the bulk crystal, at the slab's calculated lattice. The scales' crystals have lattices of their own, so even a pure metal's line can differ a little from the one that sets its scale.", "binding_energy_eV": {"Cu 2p3/2": {"r²SCAN": 932.8, "RPBE": 932.81, "PBEsol": 932.81}}, "clean_face's_work_function_eV": {"r²SCAN": 4.85, "RPBE": 4.61, "PBEsol": 4.92}, "work_function_with_the_species_in_r²SCAN_eV": 4.06}, "lines": [{"line": "In 3d5/2", "atom": "In1", "which_is": "In in InCp, bonded to 3 C, and to 3 Cu of the surface", "atoms_like_it_with_itself": 1, "bond_lengths_ang": {"C": [2.42, 2.49, 2.53], "surface Cu": [2.61, 2.61, 2.64]}, "height_over_the_clean_face's_outermost_heavy_atom_ang": 2.1, "binding_energy_eV": {"r²SCAN": 444.34, "RPBE": 444.3, "PBEsol": 444.27}, "shifts": [{"from": "free InCp's In bonded to 5 C", "eV": {"r²SCAN": -1.45, "RPBE": -1.62, "PBEsol": -1.46}, "initial-state_part_in_r²SCAN_eV": 1.65, "final-state_part_in_r²SCAN_eV": -3.1}], "in_r²SCAN": {"bader_charge_without_and_with_the_hole_e": [0.74, 0.83], "species'_gain_of_bader_electrons_with_the_hole": 0.85, "correction_for_the_hole's_images_already_included_eV": -0.01}}, {"line": "C 1s", "atom": "C2", "which_is": "C in InCp, bonded to H, 2 C and In", "atoms_like_it_with_itself": 3, "bond_lengths_ang": {"H": [1.08], "C": [1.42, 1.43], "In": [2.49]}, "height_over_the_clean_face's_outermost_heavy_atom_ang": 4.3, "doubt": "The hole draws much of an electron from the slab, although it lies over 4 Å above the surface. That state may be weak in a spectrum, whose main line would then lie higher.", "binding_energy_eV": {"r²SCAN": 284.5, "RPBE": 284.5, "PBEsol": 284.51}, "shifts": [{"from": "free InCp's C bonded to H, 2 C and In", "eV": {"r²SCAN": -0.51, "RPBE": -0.65, "PBEsol": -0.53}, "initial-state_part_in_r²SCAN_eV": 1.39, "final-state_part_in_r²SCAN_eV": -1.9}], "in_r²SCAN": {"bader_charge_without_and_with_the_hole_e": [-0.21, -1.26], "species'_gain_of_bader_electrons_with_the_hole": 0.63, "range_of_the_like_atoms'_initial-state_shifts_from_this_one_eV": [-0.05, 0.13], "correction_for_the_hole's_images_already_included_eV": -0.13}}, {"line": "C 1s", "atom": "C3", "which_is": "C in InCp, bonded to H and 2 C", "atoms_like_it_with_itself": 2, "bond_lengths_ang": {"H": [1.08], "C": [1.41, 1.41]}, "height_over_the_clean_face's_outermost_heavy_atom_ang": 3.8, "binding_energy_eV": {"r²SCAN": 284.34, "RPBE": 284.33, "PBEsol": 284.34}, "shifts": [{"from": "free InCp's C bonded to H, 2 C and In", "eV": {"r²SCAN": -0.68, "RPBE": -0.82, "PBEsol": -0.7}, "initial-state_part_in_r²SCAN_eV": 1.16, "final-state_part_in_r²SCAN_eV": -1.84}], "in_r²SCAN": {"bader_charge_without_and_with_the_hole_e": [-0.17, -1.27], "species'_gain_of_bader_electrons_with_the_hole": 0.6, "correction_for_the_hole's_images_already_included_eV": -0.12}}, {"line": "Cu 2p3/2", "atom": "Cu4", "which_is": "surface Cu bonded to 9 Cu, and to In of the species", "atoms_like_it_with_itself": 3, "bond_lengths_ang": {"Cu": "2.48 to 2.57", "species In": [2.61]}, "height_over_the_clean_face's_outermost_heavy_atom_ang": 0.0, "binding_energy_eV": {"r²SCAN": 932.86, "RPBE": 932.86, "PBEsol": 932.86}, "shifts": [{"from": "the substrate's own line", "eV": {"r²SCAN": 0.06, "RPBE": 0.05, "PBEsol": 0.05}, "initial-state_part_in_r²SCAN_eV": 0.01, "final-state_part_in_r²SCAN_eV": 0.05}], "in_r²SCAN": {"bader_charge_without_and_with_the_hole_e": [-0.07, 0.42], "correction_for_the_hole's_images_already_included_eV": 0.0}}], "agreement_of_the_functionals": {"shifts_whose_sign_they_agree_on": 3, "shifts_whose_sign_they_disagree_on": 0, "other_shifts_within_0.1_eV_of_zero_in_one_or_more": 1, "their_mean_span": "0.11 eV, or 17% of the shifts' mean size"}, "clean_face's_top_atoms'_binding_energies_in_r²SCAN_eV": ["Cu bonded to 9 Cu, 0.0 Å deep: 932.48", "Cu bonded to 12 Cu, 2.0 Å deep: 932.77"], "structure": {"about": "In Å, with z along the outward normal. The atoms with lines are numbered, and the rest of the species and the slab's nearest atoms follow.", "cell_ang": [[10.07, 0.0, 0.0], [-5.035, 8.721, 0.0], [0.0, 0.0, 22.0]], "atoms": ["In1 0.00 0.00 0.00", "C2 -0.47 1.12 2.18", "C3 -2.04 -0.46 1.64", "Cu4 1.26 0.77 -2.15", "C -0.88 -1.15 2.07", "C -1.79 0.93 1.70", "C 0.11 -0.17 2.41", "H -0.76 -2.22 2.15", "H -2.95 -0.93 1.28", "H -2.47 1.71 1.40", "H 0.01 2.07 2.36", "H 1.08 -0.36 2.84", "Cu 2.51 1.47 -4.18", "Cu 3.77 0.75 -2.14", "Cu 2.51 2.94 -2.14", "Cu 0.00 1.47 -4.19", "Cu 1.25 -0.70 -4.19", "Cu -0.01 2.94 -2.14", "Cu 2.51 -1.43 -2.13", "Cu -1.29 0.77 -2.17", "Cu -0.02 -1.46 -2.16", "Cu -2.54 -1.43 -2.14", "Cu 1.25 3.65 -4.18", "Cu 3.77 -0.70 -4.18", "Cu -1.26 -0.71 -4.19"]}, "run_times": ["the ground state of a slab in VASP, in PBEsol and then RPBE and then r²SCAN (75 atoms): 1,378 s on 16 vCPUs (AMD EPYC).", "a core hole of a slab in VASP, in PBEsol and then RPBE and then r²SCAN, 4 runs (75 atoms): 1,981 to 2,279 s each on 16 vCPUs (AMD EPYC, Intel Xeon)."]}